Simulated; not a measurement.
{"formula": "Ca2PtSb", "space_group": "P2_1/m", "property": "Bader charges", "method": {"name": "r²SCAN+rVV10, with Bader's analysis of the density", "program": "our DFT code", "known_error": "In our tests on over 100 crystals, our DFT code's and VASP's mean charges of an element differed by 0.01 e in the median, and by about 0.3 e at most, in perchlorates, where our DFT code's match a calculation with all the electrons."}, "notes": ["A Bader charge is not an oxidation state: in a salt it's usually smaller, and in an alloy it also counts how the atoms share the space.", "Our own script averages the atoms' charges, and gives any maximum of the density on a bond between two like atoms of a non-metal or metalloid to those atoms.", "Electrons between the atoms, as in an electride, count as an atom's unless the density has a maximum there.", "The values leave out spin–orbit coupling."], "structure": {"cell": {"a": 5.938, "b": 4.486, "c": 8.219, "beta": 108.75}, "sites": [["Ca", "2e", 0.1788, 0.25, 0.4128], ["Ca", "2e", 0.7377, 0.25, 0.9382], ["Pt", "2e", 0.1661, 0.25, 0.7858], ["Sb", "2e", 0.6282, 0.25, 0.2916]], "relaxed_in": "r²SCAN+rVV10", "starting_structure": "a calculated one from the Alexandria database"}, "values": {"mean_charges_e": {"Ca": 1.38, "Pt": -1.71, "Sb": -1.06}, "mean_basin_volumes_Å3": {"Ca": 14.7, "Pt": 36.0, "Sb": 38.2}}, "ground_state": {"method": "r²SCAN+rVV10", "program": "our DFT code", "energy_above_hull_meV_per_atom": 150, "magnetic_order": "none"}, "run_times": {"this_property": ["Our DFT code, r²SCAN+rVV10 single point with Bader charges (8 atoms, 420 k-points): 18 s on 16 vCPUs (Intel Xeon)."]}}